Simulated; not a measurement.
{"formula": "Sc4Ru5Ga", "space_group": "P4/mmm", "property": "relaxed structure and formation energy", "method": {"name": "r²SCAN", "program": "dft", "known_error": "On alloys and other crystals with few anions or none in our tests, it missed measured formation enthalpies by 0.05 eV per atom and volumes by 1.5% on average. Its competing phases and elements may have used any of our builds. Put on one zero, their energies agreed within 0.13 meV per atom in nine of ten, but about one magnetic run in fifty ended in another state."}, "notes": ["A learned potential took the relaxation's first steps, and DFT finished it. No distortion of lower symmetry was looked for, except any that an order of spins or orbitals brings, so the crystal may be unstable against one.", "The hull is built from a list of measured and predicted phases of these elements, in the same method. Most of those were relaxed by a learned potential and then loosely by DFT, which in a few left the potential's cell as it was.", "In our tests the cohesive energies of 22 transition metals missed by 0.4 eV per atom on average, and a compound carries its elements' errors in proportion.", "The states at the Fermi level are averaged over about 0.1 eV.", "A label such as Sc1 counts that element's sites, in the structure's order.", "The formation energy is relative to hcp Sc (ferromagnetic in r²SCAN, unlike the real metal; the moments lower that metal by about 40 meV per Sc atom), hcp Ru and α-Ga.", "Our list of phases has no other structure of this formula, so none was compared."], "values": {"formation_energy_eV_per_atom": -0.52, "energy_above_hull_meV_per_atom": 31, "cohesive_energy_eV_per_atom": 5.56, "band_gap_eV": 0.0, "states_at_fermi_level_per_eV_per_atom": 0.83, "unenhanced_sommerfeld_coefficient_mJ_per_K2_per_mol_of_atoms": 1.96, "density_g_per_cm3": 7.97, "volume_Å3_per_atom": 15.74, "magnetic_order": "none", "dimensions_of_bonding": 3, "is_polar": false, "nearest_neighbours_Å": {"Ru–Ga": 2.63, "Sc–Ru": 2.76}, "neighbours": {"Sc1": "8 Ru at 2.76 Å and 6 Sc (4 at 3.17 and 2 at 3.21 Å)", "Sc2": "8 Ru (4 at 2.76 and 4 at 2.77 Å), 1 Ga at 3.00 Å and 5 Sc (4 at 3.17 and 1 at 3.21 Å)", "Ru1": "8 Sc at 2.76 Å and 6 Ru (4 at 3.17 and 2 at 3.21 Å)", "Ru2": "8 Sc at 2.76 Å and 6 Ru (4 at 3.17, 1 at 3.21 and 1 at 3.23 Å)", "Ru3": "4 Ga at 2.63 Å, 6 Ru (1 at 2.76, 4 at 3.17 and 1 at 3.23 Å) and 4 Sc at 2.77 Å", "Ga": "8 Ru at 2.63 Å and 2 Sc at 3.00 Å"}, "shortest_distances_of_other_pairs_Å": {"Ga–Ga": 3.17}, "lowest_mixture_of_other_formulas": [{"formula": "ScRu2", "space_group": "P6_3/mmc", "share_of_atoms": 0.4, "formation_energy_eV_per_atom": -0.404, "structure_is_from": "the Materials Project"}, {"formula": "Sc6Ru5Ga", "space_group": "Immm", "share_of_atoms": 0.4, "formation_energy_eV_per_atom": -0.641, "structure_is_from": "Alexandria"}, {"formula": "ScRuGa", "space_group": "P-62m", "share_of_atoms": 0.2, "formation_energy_eV_per_atom": -0.665, "structure_is_by_analogy": true}], "energy_above_that_mixture_meV_per_atom": 31}, "structure": {"cell": {"a": 3.174, "c": 15.623}, "sites": [["Sc", "2g", 0, 0, 0.1026], ["Sc", "2g", 0, 0, 0.3079], ["Ru", "1c", 0.5, 0.5, 0], ["Ru", "2h", 0.5, 0.5, 0.2053], ["Ru", "2h", 0.5, 0.5, 0.4118], ["Ga", "1b", 0, 0, 0.5]], "relaxed_in": "r²SCAN", "before_relaxation": {"source": "a calculated one from the Alexandria database", "space_group": "P4/mmm", "cell": {"a": 3.199, "c": 15.699}, "sites": [["Sc", "2g", 0, 0, 0.1026], ["Sc", "2g", 0, 0, 0.3066], ["Ru", "1c", 0.5, 0.5, 0], ["Ru", "2h", 0.5, 0.5, 0.2052], ["Ru", "2h", 0.5, 0.5, 0.4119], ["Ga", "1b", 0, 0, 0.5]]}}, "notes_on_the_results": {"notes": ["No lower state came from starting with parallel or opposed spins."]}, "run_times": {"relaxation_and_ground_state": ["The learned potential PET-MAD, first guess at the structure, which DFT may not use (10 atoms): 11 s on 4 vCPUs (Intel Xeon).", "r²SCAN single point, 16 runs (10 atoms): from 12 s (256 k-points, light settings) to 31 s (256 k-points, spin-polarised, light settings) on 4 vCPUs (AMD EPYC), summing to 6.5 min.", "r²SCAN single point, 4 runs (20 atoms, 128 k-points, spin-polarised, light settings): 11 to 19 s each on 16 vCPUs (AMD EPYC), summing to 60 s.", "r²SCAN relaxation, 2 runs (10 atoms): 10 s (288 k-points, 5 steps) and 14 s (576 k-points, 4 steps) on 16 vCPUs (AMD EPYC).", "r²SCAN single point with band energies (10 atoms, 288 k-points, bands at 162 k-points): 10 s on 16 vCPUs (AMD EPYC).", "Together these used 52 vCPU-minutes."]}}